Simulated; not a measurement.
{"formula": "Cu", "space_group": "Fm-3m", "property": "relaxed structure and ground state", "method": {"name": "r²SCANh", "program": "dft", "in_general": "The crystal is relaxed with density functional theory in a plane-wave PAW code, using r²SCANh, a hybrid of r²SCAN with a tenth of exact exchange, with spin. DFT starts from a learned potential's guess (PET-MAD or PET-OMat) where that lies near the starting structure, and from the starting structure too where the guess goes far. A few collinear magnetic orders are tried wherever a moment survives, and the relaxation keeps the starting symmetry unless such an order lowers it. All this is at 0 K, for perfectly ordered crystals, without zero-point energy, spin–orbit coupling, a Hubbard U or long-range dispersion forces. Here r²SCAN relaxes each crystal first and searches its magnetic orders. r²SCANh then relaxes it again on a coarser k-mesh, and its energy is corrected to the usual mesh by the change that r²SCAN shows between the two. That leaves an error of about 2 meV per atom in an insulator, and up to 20 in a metal. Where both functionals give a crystal no moments and a gap of over 0.15 eV, and r²SCAN shows that the coarser mesh displaces its structure, that is corrected in the same way."}, "notes": ["r²SCANh began from r²SCAN's result, and ran on a coarser k-mesh. Its energy is corrected to the usual mesh by the change that r²SCAN shows between the two, which in a metal leaves it uncertain by 5 to 20 meV per atom."], "structure": {"cell": {"a": 3.583}, "sites": [["Cu", "4a", 0, 0, 0]], "relaxed_in": "r²SCANh", "starting_structure": "a measured one from the Crystallography Open Database", "before_relaxation": {"space_group": "Fm-3m", "cell": {"a": 3.613}, "sites": [["Cu", "4a", 0, 0, 0]]}}, "values": {"volume_Å3_per_atom": 11.5, "density_g_per_cm3": 9.17, "formation_energy_eV_per_atom": 0.0, "band_gap_eV": 0.0, "magnetic_order": "none"}, "measured": ["Measured at 293 K: a = 3.613 Å (Suh et al., Journal of Materials Science, 1988; COD 9013014). The relaxed volume is 2.5% smaller."], "notes_on_the_results": {"notes": ["Relaxed Cu: space group Fm-3m, 1 atom in the primitive cell, 11.50 Å³ per atom, 9.17 g/cm³", "Neighbours: Cu has 12 Cu at 2.53 Å [cuboctahedron].", "Formation energy: 0.000 eV per atom, from fcc Cu (space group Fm-3m).", "Magnetism: no moments. No lower state with moments came from a search in r²SCAN.", "r²SCAN had relaxed the crystal to 11.44 Å³ per atom.", "Band gap (r²SCANh): none, so it is a metal."]}, "run_times": {"this_calculation": ["r²SCAN single point, 5 runs (1 atom): from 1 s (9×9×9 k-mesh, spin-polarised) to 3 s (17×17×17 k-mesh, spin-polarised, light settings) on 4 vCPUs, summing to 8 s.", "r²SCAN relaxation, 2 runs (1 atom): 4 s (20×20×20 k-mesh, 4 steps) and 4 s (26×26×26 k-mesh, 2 steps) on 4 vCPUs (Intel Xeon).", "r²SCANh relaxation (1 atom, 16×16×16 k-mesh, 4 steps): 2.9 min on 16 vCPUs (AMD EPYC).", "Together these used 48 vCPU-minutes."]}}